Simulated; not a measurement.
{"formula": "MgZnSe2", "space_group": "R3m", "property": "Raman spectrum", "method": {"name": "harmonic modes at Γ, from force constants by displacements in r²SCAN+rVV10, and Born charges and Raman tensors by perturbation theory in r²SCAN, with Placzek's formula for a powder's areas at 532 nm and 300 K, off resonance", "program": "The DFT code, with our own scripts for the modes, their symmetries and their areas", "known_error": "In our tests on 40 insulators, half of 110 measured Raman lines were met within 1.4%, and nine in ten within 7%; the line of largest area was the one that is measured strongest in 8 of 10 crystals (whose spectra we took from memory), and no efficiency was set against a measured one."}, "notes": ["Strongest means of largest area. Widths aren't calculated, and a narrow line may stand taller.", "Only a few kinds of bond are examined in naming a mode's motion, so it may also stretch others.", "The remaining notes are on the crystal's structure and ground state.", "The gap in r²SCAN+rVV10 is typically 20 to 30% too narrow, by our tests."], "caution": "Some of these results are doubtful; see the notes after them.", "values": {"lines_allowed_by_symmetry": 6, "strongest_line_cm-1": 54, "strongest_line_percent_of_area": 64, "strongest_line_efficiency_1e-9_per_cm_per_sr": 89, "total_efficiency_1e-9_per_cm_per_sr": 140, "lines": [{"frequency_cm-1": 54, "symmetry": "E", "area_percent_of_strongest": 100, "kinetic_energy_and_motion": "Se 64%, Zn 22%"}, {"frequency_cm-1": 174, "symmetry": "A1", "area_percent_of_strongest": 16, "kinetic_energy_and_motion": "Se 73%, Zn 25%"}, {"frequency_cm-1": 188, "symmetry": "E", "area_percent_of_strongest": 5, "kinetic_energy_and_motion": "Zn 51%, Se 49%; stretches Zn–Se"}, {"frequency_cm-1": 209, "symmetry": "A1", "area_percent_of_strongest": 9, "kinetic_energy_and_motion": "Se 52%, Zn 47%; stretches Zn–Se"}, {"frequency_cm-1": 298, "symmetry": "E", "area_percent_of_strongest": 18, "kinetic_energy_and_motion": "Mg 76%, Se 24%; stretches Mg–Se"}, {"frequency_cm-1": 301, "symmetry": "A1", "area_percent_of_strongest": 9, "kinetic_energy_and_motion": "Mg 88%; stretches Mg–Se"}], "optical_modes_by_where_symmetry_allows_them": {"Raman and infrared": "3A1 + 3E"}, "mean_electronic_permittivity": 5.26}, "structure": {"cell": {"a": 4.084, "c": 20.106}, "sites": [["Mg", "3a", 0, 0, 0], ["Zn", "3a", 0, 0, 0.5001], ["Se", "3a", 0, 0, 0.1279], ["Se", "3a", 0, 0, 0.6216]], "relaxed_in": "r²SCAN+rVV10", "starting_structure": "a calculated one from the Alexandria database"}, "ground_state": {"method": "r²SCAN+rVV10", "program": "dft", "energy_above_hull_meV_per_atom": 32, "magnetic_order": "none"}, "notes_on_the_results": {"notes": ["For the three strongest lines, the sites with at least 15% of the kinetic energy are: Se2 (44%), Zn (22%) and Se1 (20%) in the E line at 54 cm⁻¹; Mg (76%) and Se2 (24%) in the E line at 298 cm⁻¹; Se1 (58%) and Zn (25%) in the A1 line at 174 cm⁻¹. An element's sites are numbered in the structure's order.", "With a least direct gap of only 2.23 eV in r²SCAN+rVV10, the Raman strengths are rough, and in our test a gap of 1.2 eV gave ZnO the wrong strongest line. They grow fast as a gap narrows, so any error in the gap shows in them, and a laser of 2.33 eV that is near the real gap, or above it, gives other strengths, by resonance.", "Polar modes are given at their transverse frequencies, with only the Raman area that is scattered within about 15 cm⁻¹ of those. Their longitudinal and oblique waves scatter at other frequencies, up to 340 cm⁻¹, and are left out of the lines, the total and the shares.", "A separate calculation of its harmonic spectrum, by frozen waves, found no imaginary mode at its own wavevectors.", "The remaining notes are on the crystal's structure and ground state.", "Another structure of this formula, one from Alexandria in space group Pna2_1, lies 8 meV per atom below the crystal."]}, "run_times": {"this_property": ["r²SCAN+rVV10 finite-difference Γ-point phonons with their ground state (4 atoms, 196 k-points): 17 s on 16 vCPUs (AMD EPYC).", "r²SCAN DFPT permittivity and Born charges with their ground state (4 atoms, 196 k-points, further k-points of its own for the field's response): 39 s on 4 vCPUs (AMD EPYC).", "r²SCAN DFPT Raman tensors and χ⁽²⁾ with their ground state (4 atoms, 6×6×6 k-mesh, 12×12×12 k-mesh for the density and further k-points of its own for the field's response): 91 s on 16 vCPUs (AMD EPYC).", "Together these used 31 vCPU-minutes."]}}